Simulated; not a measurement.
{"property": "core-level binding energies and their shifts (XPS)", "surface": "bare NiSi(010), in the setting Pnma, whose b is the shortest axis", "species": "AlH3(NMe3) (trihydrido(trimethylamine)aluminium), after a reaction on the surface. It is split into C3H11AlN (bonded to the surface's Ni and Si) and H (bonded to the surface's Si). Within the adsorbate 1 Al–H bond opened.", "structure_from": "r²SCAN+rVV10 in our DFT code relaxed it, after a search with a learned potential. That search was for the whole adsorbate and met this product on the way, so other products may lie lower, and the barrier to it wasn't calculated. In that functional it lies at -3.56 eV from the clean slab and the free adsorbate.", "series": ["Core levels of the products of the adsorption of compounds of Al on bare NiSi(010), in the setting Pnma, whose b is the shortest axis, changing the ligands", "Core levels of the products of the adsorption of AlH3(NMe3) on bare silicides and aluminides, changing the compound"], "slab": "The slab was cut from the bulk crystal, with 5 atomic layers. The lowest 2 are held at the bulk's places. Here its cell has 40 Ni, 40 Si, Al, 12 H, 3 C and N in all, on 1.13 nm², which makes 0.89 of the added species per nm². This five-layer slab takes a (1×2) distortion of up to 0.5 Å, which is calculated and not a measured one, and an adsorbate can change it. The clean face is metastable, as a rearranged form of a slab of 80 atoms lies about 0.1 eV lower in r²SCAN+rVV10.", "definition": "A binding energy is the energy that takes one electron out of that atom's core shell, with the other electrons relaxed and the nuclei held, as in the main line of an X-ray photoelectron spectrum (XPS). It counts from the Fermi level. For a shift from a gas, the clean face's work function is added. A shift is this line less the other, so that a positive one is a higher binding energy. Its initial-state part is the change in the depth of the shell's Kohn–Sham level without a hole, and its final-state part is the rest, which is negative where the hole is better screened. Satellites, multiplets and vibrations are left out.", "method": "Plane-wave PAW DFT in VASP 6.6.1, in r²SCAN, RPBE and PBEsol, all on that one structure, with a cutoff of 450 eV, real-space projectors, Gaussian smearing of 0.15 eV, a shifted 3×3 mesh, and the Coulomb kernel cut off across the vacuum. The PAW files are Ni, Si_GW, Al_GW, H, C and N_GW. Each energy is the difference of two self-consistent total energies, with and without the hole (ΔSCF). The hole is spherical and has no spin, and the rest of the core is frozen. The runs have no spin. The electron goes to the Fermi level. Our own classical correction, for a charge and its mirror image with the calculated dipole, takes out the repulsion of the hole's periodic images. Charges are Bader's, from critic2, and count the hole's own. They're only a rough guide to a shift, since a hole makes its atom's basin swell, and the border between two atoms of one element moves easily. So a species' gain of Bader electrons overstates what the hole draws from the slab, most of all where its atom is bonded to the surface. A bond here is a distance within about 0.4 Å of the sum of two covalent radii. For H that is 0.3 Å, but one of the species' that bridges to the surface stays bonded until it's about a fifth further off than in the free molecule.", "scale": "The calculation gives only differences, so each functional is made to match one measured line of each element, which no shift depends on: Al 2p3/2 at 72.7 eV from the Fermi level in aluminium (as given by Preobrajenski et al., 2021); N 1s at 405.52 eV in NH3 gas (as given by Jana and Herbert, 2023); C 1s at 290.84 eV in CH4 gas (as given by Wang and Chong, 2025); Ni 2p3/2 at 852.8 eV from the Fermi level in NiAl (as given by Hsu et al., 1988); Si 2p3/2 at 107.1 eV in SiH4 gas (our estimate from the 107.3 eV that Ozaki et al., 2016 give for Si 2p, which we take for the doublet's centre).", "known_errors": "Our lab check was on faces of metals, clean and with atoms or small molecules. r²SCAN missed 19 measured shifts of the substrate's own top atoms by 0.07 eV on average, or 20% of their mean size (RPBE by 0.06 eV and PBEsol by 0.06 eV), and by 0.1 at most, and had the right sign in 15 of the 15 of 0.2 eV or more. It missed 34 binding energies by 0.20 eV on average, or 0.05% (RPBE by 0.26 eV and PBEsol by 0.27 eV), and by 0.7 at most. In a change of those from one species or surface to another it missed by 0.29 eV, or 23% of the changes' mean size. That met our own marks. It had no case like this one, with such a species on this sort of substrate, so these values' errors may be larger. The scale of Al and Ni is set in a metallic crystal, and carries over to other materials less well. On such scales r²SCAN's binding energies of gases were off from measurements by -0.1 to +0.1 eV for Sn, -1.2 to -0.3 eV for Ti, -1.1 to -0.3 eV for Cr, +0.3 to +0.4 eV for Fe and +0.2 to +0.9 eV for Co (at most 0.3%), and no other element was tested. A distance between such a line and another element's has that error too, and shifts between like compounds should be surer. On the molecules by which we chose the PAW files, r²SCAN's shifts differed on average from those of all-electron PySCF, whose whole core relaxes, by 0.15 eV for Al (6%; 6 molecules; 0.09 eV in the final-state part alone), 0.04 eV for N (1%; 8 molecules; 0.02 eV in the final-state part alone), 0.05 eV for C (1%; 10 molecules; 0.03 eV in the final-state part alone), 0.08 eV for Ni (8%; 3 molecules; 0.23 eV in the final-state part alone) and 0.18 eV for Si (7%; 6 molecules; 0.11 eV in the final-state part alone). In tests on Al, Cu or Ru, a line moved by 0.02 eV on average and 0.07 at most with the holes twice as far apart, at the same coverage (6 holes, in PBEsol); by 0.01 eV on average and 0.02 at most with a finer k-mesh (6 holes, in PBEsol); by 0.04 eV on average and 0.14 at most with a cutoff of 600 eV and exact projectors (6 holes, in r²SCAN). At the top of a tall species the holes' distance moved one by 0.11 eV. No thicker slab of a metal was tested. No shift of a surface species from a free molecule was checked against measurements, and such a one also has the error of the face's vacuum level. The lines are for this coverage, and include the field of the species in the other cells. In three PBEsol tests outside metals, a quarter of the coverage moved a line by 0.14 to 0.37 eV, or 14 to 27% of the species' change to the vacuum level. A line also depends on its structure: bonds 0.02 Å shorter moved one molecule's Hf 4f by 0.22 eV.", "substrate": {"about": "Its own lines are of a hole in a supercell of 96 atoms of the bulk crystal, at the slab's calculated lattice. The scales' crystals have lattices of their own, so even a pure metal's line can differ a little from the one that sets its scale.", "binding_energy_eV": {"Ni 2p3/2": {"r²SCAN": 853.74, "RPBE": 853.68, "PBEsol": 853.66}, "Si 2p3/2": {"r²SCAN": 99.57, "RPBE": 99.68, "PBEsol": 99.77}}, "clean_face's_work_function_eV": {"r²SCAN": 4.72, "RPBE": 4.54, "PBEsol": 4.73}, "work_function_with_the_species_in_r²SCAN_eV": 3.12}, "lines": [{"line": "Al 2p3/2", "atom": "Al1", "which_is": "Al in C3H11AlN, bonded to 2 H and N, and to Ni and Si of the surface", "atoms_like_it_with_itself": 1, "bond_lengths_ang": {"H": [1.8, 1.87], "N": [2.06], "surface Ni": [2.35], "surface Si": [2.41]}, "height_over_the_clean_face's_outermost_heavy_atom_ang": 1.2, "binding_energy_eV": {"r²SCAN": 73.6, "RPBE": 73.58, "PBEsol": 73.51}, "shifts": [{"from": "free AlH3(NMe3)'s Al bonded to 3 H and N", "eV": {"r²SCAN": -0.16, "RPBE": -0.33, "PBEsol": -0.18}, "initial-state_part_in_r²SCAN_eV": 3.07, "final-state_part_in_r²SCAN_eV": -3.23}], "in_r²SCAN": {"bader_charge_without_and_with_the_hole_e": [2.09, 0.99], "species'_gain_of_bader_electrons_with_the_hole": 1.79, "correction_for_the_hole's_images_already_included_eV": 0.0}}, {"line": "N 1s", "atom": "N2", "which_is": "N in C3H11AlN, bonded to 3 C and Al", "atoms_like_it_with_itself": 1, "bond_lengths_ang": {"C": [1.48, 1.48, 1.48], "Al": [2.06]}, "height_over_the_clean_face's_outermost_heavy_atom_ang": 3.2, "doubt": "With a hole in every cell the work function is under 2 eV, so the species probably draws too many electrons. In one such test, putting the holes twice as far apart cut those by 30%, and the line by 0.11 eV.", "binding_energy_eV": {"r²SCAN": 401.42, "RPBE": 401.43, "PBEsol": 401.48}, "shifts": [{"from": "free AlH3(NMe3)'s N bonded to 3 C and Al", "eV": {"r²SCAN": -0.42, "RPBE": -0.56, "PBEsol": -0.5}, "initial-state_part_in_r²SCAN_eV": 1.44, "final-state_part_in_r²SCAN_eV": -1.86}], "in_r²SCAN": {"bader_charge_without_and_with_the_hole_e": [-1.27, -1.21], "species'_gain_of_bader_electrons_with_the_hole": 0.54, "correction_for_the_hole's_images_already_included_eV": -0.14}}, {"line": "C 1s", "atom": "C3", "which_is": "C in C3H11AlN, bonded to 3 H and N", "atoms_like_it_with_itself": 3, "bond_lengths_ang": {"H": [1.09, 1.09, 1.09], "N": [1.48]}, "height_over_the_clean_face's_outermost_heavy_atom_ang": 3.7, "doubt": "With a hole in every cell the work function is under 2 eV, so the species probably draws too many electrons. In one such test, putting the holes twice as far apart cut those by 30%, and the line by 0.11 eV.", "binding_energy_eV": {"r²SCAN": 286.99, "RPBE": 286.93, "PBEsol": 286.85}, "shifts": [{"from": "free AlH3(NMe3)'s C bonded to 3 H and N", "eV": {"r²SCAN": -0.43, "RPBE": -0.59, "PBEsol": -0.52}, "initial-state_part_in_r²SCAN_eV": 1.21, "final-state_part_in_r²SCAN_eV": -1.64}], "in_r²SCAN": {"bader_charge_without_and_with_the_hole_e": [0.25, -0.84], "species'_gain_of_bader_electrons_with_the_hole": 0.54, "range_of_the_like_atoms'_initial-state_shifts_from_this_one_eV": [-0.01, 0.08], "correction_for_the_hole's_images_already_included_eV": -0.1}}, {"line": "Ni 2p3/2", "atom": "Ni4", "which_is": "surface Ni bonded to H and 4 Si, and to Al of the species", "atoms_like_it_with_itself": 1, "bond_lengths_ang": {"H": [1.56], "Si": [2.26, 2.26, 2.36, 2.39], "species Al": [2.35]}, "height_over_the_clean_face's_outermost_heavy_atom_ang": 0.1, "binding_energy_eV": {"r²SCAN": 853.57, "RPBE": 853.52, "PBEsol": 853.5}, "shifts": [{"from": "the substrate's own line", "eV": {"r²SCAN": -0.17, "RPBE": -0.16, "PBEsol": -0.16}, "initial-state_part_in_r²SCAN_eV": -0.19, "final-state_part_in_r²SCAN_eV": 0.02}], "in_r²SCAN": {"bader_charge_without_and_with_the_hole_e": [-0.65, -0.23], "correction_for_the_hole's_images_already_included_eV": 0.0}}, {"line": "Si 2p3/2", "atom": "Si5", "which_is": "surface Si bonded to 4 Ni and Si, and to Al of the species", "atoms_like_it_with_itself": 1, "bond_lengths_ang": {"Ni": [2.24, 2.37, 2.42, 2.45], "Si": [2.57], "species Al": [2.41]}, "height_over_the_clean_face's_outermost_heavy_atom_ang": 0.1, "binding_energy_eV": {"r²SCAN": 98.86, "RPBE": 98.99, "PBEsol": 99.13}, "shifts": [{"from": "the substrate's own line", "eV": {"r²SCAN": -0.71, "RPBE": -0.69, "PBEsol": -0.63}, "initial-state_part_in_r²SCAN_eV": -0.62, "final-state_part_in_r²SCAN_eV": -0.09}], "in_r²SCAN": {"bader_charge_without_and_with_the_hole_e": [-0.32, -0.93], "correction_for_the_hole's_images_already_included_eV": 0.0}}, {"line": "Si 2p3/2", "atom": "Si6", "which_is": "surface Si bonded to H, 4 Ni and Si", "atoms_like_it_with_itself": 2, "bond_lengths_ang": {"H": [1.5], "Ni": [2.26, 2.38, 2.43, 2.44], "Si": [2.47]}, "height_over_the_clean_face's_outermost_heavy_atom_ang": 0.1, "binding_energy_eV": {"r²SCAN": 99.42, "RPBE": 99.51, "PBEsol": 99.6}, "shifts": [{"from": "the substrate's own line", "eV": {"r²SCAN": -0.14, "RPBE": -0.17, "PBEsol": -0.16}, "initial-state_part_in_r²SCAN_eV": -0.27, "final-state_part_in_r²SCAN_eV": 0.13}], "in_r²SCAN": {"bader_charge_without_and_with_the_hole_e": [0.91, -0.01], "range_of_the_like_atoms'_initial-state_shifts_from_this_one_eV": [0.0, 0.24], "correction_for_the_hole's_images_already_included_eV": 0.0}}], "agreement_of_the_functionals": {"shifts_whose_sign_they_agree_on": 6, "shifts_whose_sign_they_disagree_on": 0, "their_mean_span": "0.10 eV, or 28% of the shifts' mean size"}, "clean_face's_top_atoms'_binding_energies_in_r²SCAN_eV": ["Si bonded to 4 Ni and Si, 0.0 Å deep: 98.99", "Ni bonded to 4 Si, 0.0 Å deep: 852.90", "Si bonded to 5 Ni, 0.0 Å deep: 99.49", "Ni bonded to 5 Si, 0.1 Å deep: 852.82", "Ni bonded to 6 Si, 1.4 Å deep: 853.49", "Si bonded to 6 Ni and Si, 1.7 Å deep: 99.35", "Ni bonded to 6 Si, 2.0 Å deep: 853.55"], "structure": {"about": "In Å, with z along the outward normal. The atoms with lines are numbered, and the rest of the species and the slab's nearest atoms follow.", "cell_ang": [[10.179, 0.0, 0.0], [0.0, 11.095, 0.0], [0.0, 0.0, 22.0]], "atoms": ["Al1 0.00 0.00 0.00", "N2 -0.28 -0.21 2.03", "C3 -0.90 1.05 2.51", "Ni4 1.28 1.65 -1.08", "Si5 -2.16 0.20 -1.07", "Si6 3.03 0.22 -1.06", "H 1.17 1.30 0.44", "H 0.72 -1.71 0.22", "C -1.19 -1.34 2.30", "C 1.01 -0.42 2.73", "H -2.13 -1.18 1.77", "H -0.74 -2.27 1.94", "H -1.38 -1.42 3.38", "H -1.84 1.21 1.99", "H -1.08 0.98 3.59", "H -0.23 1.88 2.30", "H 0.84 -0.50 3.81", "H 1.46 -1.35 2.37", "H 1.68 0.41 2.51", "H 3.34 -0.42 0.26", "Si 0.40 -2.47 -1.15", "Ni -3.83 1.69 -1.22", "Si 2.22 2.66 -2.87", "Si -0.27 0.87 -2.68", "Ni -3.70 -0.82 -2.55", "Ni 3.84 2.43 -1.34", "Si 0.56 3.92 -1.28", "Ni -1.15 -1.38 -2.59", "Ni 1.38 -0.76 -2.56", "Ni 3.94 -1.40 -2.64", "Ni -1.24 2.47 -1.28", "Si 4.84 0.80 -2.64", "Si -2.82 2.65 -2.90", "Ni -1.29 -3.93 -1.21", "Si -2.09 -0.28 -4.40", "Ni 1.29 -4.65 -1.33", "Si 2.99 -0.27 -4.41", "Ni 1.31 1.24 -4.45", "Si 2.30 -2.98 -2.62"]}, "run_times": ["the ground state of a slab in VASP, in PBEsol and then RPBE and then r²SCAN (97 atoms): 1,478 s on 16 vCPUs (AMD EPYC).", "a core hole of a slab in VASP, in PBEsol and then RPBE and then r²SCAN, 6 runs (97 atoms): 980 to 2,383 s each on 16 vCPUs (AMD EPYC)."]}